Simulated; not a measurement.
{"formula": "K3Ho(PO4)2", "space_group": "P2_1/m", "property": "electric field gradients and quadrupole couplings", "method": {"name": "r²SCAN", "program": "our DFT code", "known_error": "In our tests on 74 crystals, 83 quadrupole couplings of various elements lay typically 10% from the measured ones, and within 25% four times in five, though small ones can be far off."}, "notes": ["The gradients are for atoms at rest. Vzz is the tensor's principal value of largest size. A coupling is the size of eQVzz/h, for the isotope's tabulated quadrupole moment Q (Stone, IAEA, INDC(NDS)-0833, 2021). A site's number counts its element's sites in the structure's order.", "Any hyperfine field from the 4f moments of Ho is left out.", "The remaining notes are on the crystal's structure and ground state.", "Ho is calculated as trivalent, with its 4f electrons held in the core, so their moment and levels are left out. Its PAW file is pslibrary's, regenerated with an added f projector that was set by agreement with VASP.", "The gap in r²SCAN is usually too narrow, but the 4f levels that are left out, above all Pr's and Tb's, can really lie inside a wide gap, and make the real one narrower still."], "structure": {"cell": {"a": 7.363, "b": 5.608, "c": 9.327, "beta": 90.79}, "sites": [["K", "2e", 0.0041, 0.25, 0.1909], ["K", "2e", 0.2975, 0.25, 0.9192], ["K", "2e", 0.8652, 0.25, 0.5884], ["Ho", "2e", 0.5066, 0.25, 0.2888], ["P", "2e", 0.316, 0.25, 0.5729], ["P", "2e", 0.728, 0.25, 0.9096], ["O", "2e", 0.2171, 0.25, 0.4253], ["O", "2e", 0.5193, 0.25, 0.5391], ["O", "2e", 0.6697, 0.25, 0.0682], ["O", "2e", 0.9344, 0.25, 0.8971], ["O", "4f", 0.2646, 0.0257, 0.66], ["O", "4f", 0.3505, 0.5256, 0.166]], "relaxed_in": "r²SCAN", "starting_structure": "a calculated one from the Materials Project"}, "values": {"sites": {"K1": {"Vzz_1e21_V_per_m2": -2.27, "asymmetry": 0.1, "Vzz_axis": "at 15° to its shortest bond (to O)", "isotope": "39K", "quadrupole_coupling_size_MHz": 3.31, "highest_NQR_line_MHz": 1.66}, "K2": {"Vzz_1e21_V_per_m2": 2.1, "asymmetry": 0.47, "Vzz_axis": "at 34° to its shortest bond (to O)", "isotope": "39K", "quadrupole_coupling_size_MHz": 3.07, "highest_NQR_line_MHz": 1.59}, "K3": {"Vzz_1e21_V_per_m2": -1.28, "asymmetry": 0.05, "Vzz_axis": "at 13° to its shortest bond (to O)", "isotope": "39K", "quadrupole_coupling_size_MHz": 1.86, "highest_NQR_line_MHz": 0.932}, "Ho": {"Vzz_1e21_V_per_m2": null}, "P1": {"Vzz_1e21_V_per_m2": -0.46, "asymmetry": 0.16}, "P2": {"Vzz_1e21_V_per_m2": -1.84, "asymmetry": 0.36}, "O1": {"Vzz_1e21_V_per_m2": 7.21, "asymmetry": 0.33, "isotope": "17O", "quadrupole_coupling_size_MHz": 4.46, "highest_NQR_line_MHz": 1.31}, "O2": {"Vzz_1e21_V_per_m2": 7.43, "asymmetry": 0.22, "isotope": "17O", "quadrupole_coupling_size_MHz": 4.6, "highest_NQR_line_MHz": 1.37}, "O3": {"Vzz_1e21_V_per_m2": 9.31, "asymmetry": 0.03, "isotope": "17O", "quadrupole_coupling_size_MHz": 5.76, "highest_NQR_line_MHz": 1.73}, "O4": {"Vzz_1e21_V_per_m2": 7.71, "asymmetry": 0.01, "isotope": "17O", "quadrupole_coupling_size_MHz": 4.78, "highest_NQR_line_MHz": 1.43}, "O5": {"Vzz_1e21_V_per_m2": 8.2, "asymmetry": 0.35, "isotope": "17O", "quadrupole_coupling_size_MHz": 5.08, "highest_NQR_line_MHz": 1.49}, "O6": {"Vzz_1e21_V_per_m2": 8.77, "asymmetry": 0.12, "isotope": "17O", "quadrupole_coupling_size_MHz": 5.43, "highest_NQR_line_MHz": 1.62}}}, "ground_state": {"method": "r²SCAN", "program": "our DFT code", "energy_above_hull_meV_per_atom": 0, "magnetic_order_without_4f_moments": "none"}, "notes_on_the_results": {"notes": ["In 10²¹ V/m², Vzz comes out as −15.5 (asymmetry 0.41) at Ho. That isn't given as a value, since the 4f electrons are frozen as a round shell, which leaves out their own gradient."]}, "run_times": {"this_property": ["Our DFT code, r²SCAN single point with electric field gradients (28 atoms, 100 k-points): 14 s on 16 vCPUs (AMD EPYC)."]}}